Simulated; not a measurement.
{"formula": "MgPtZn4", "space_group": "P6/mmm", "property": "Bader charges", "method": {"name": "r²SCAN, with Bader's analysis of the density", "program": "our DFT code", "known_error": "In our tests on over 100 crystals, our DFT code's and VASP's mean charges of an element differed by 0.01 e in the median, and by about 0.3 e at most, in perchlorates, where our DFT code's match a calculation with all the electrons."}, "notes": ["A Bader charge is not an oxidation state: in a salt it's usually smaller, and in an alloy it also counts how the atoms share the space.", "Our own script averages the atoms' charges, and gives any maximum of the density on a bond between two like atoms of a non-metal or metalloid to those atoms.", "Electrons between the atoms, as in an electride, count as an atom's unless the density has a maximum there.", "The values leave out spin–orbit coupling."], "structure": {"cell": {"a": 4.335, "c": 5.398}, "sites": [["Mg", "1a", 0, 0, 0], ["Pt", "1b", 0, 0, 0.5], ["Zn", "4h", "1/3", "2/3", 0.2618]], "relaxed_in": "r²SCAN", "starting_structure": "a calculated one from the Alexandria database"}, "values": {"mean_charges_e": {"Mg": 1.62, "Pt": -1.41, "Zn": -0.05}, "mean_basin_volumes_Å3": {"Mg": 5.5, "Pt": 22.8, "Zn": 14.9}}, "ground_state": {"method": "r²SCAN", "program": "our DFT code", "energy_above_hull_meV_per_atom": 71, "magnetic_order": "none"}, "notes_on_the_results": {"notes": ["The remaining notes are on the crystal's structure and ground state.", "The crystal's relaxation began in space group C2/m with 6 atoms in the primitive cell, and ended within 0.03 Å of the higher symmetry of space group P6/mmm."]}, "run_times": {"this_property": ["Our DFT code, r²SCAN single point with Bader charges (6 atoms, 960 k-points): 35 s on 4 vCPUs (Intel Xeon)."]}}